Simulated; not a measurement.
{"formula": "Cs2CeAg2Se4", "space_group": "C2/m", "property": "orbital make-up of the electronic states", "method": {"name": "r²SCAN+rVV10, with Löwdin's projections of the states", "program": "our DFT code", "known_error": "In our tests on 61 crystals, our DFT code and VASP agreed within 0.05 eV on a centre and 1 point on a share nine times in ten, but another choice of orbitals often changes a share by 10 to 60% of itself, and typically moves a centre by 0.1 eV, or by 0.3 for an early metal's d and 0.7 for a metal's p."}, "notes": ["Our DFT code projects the states on free atoms' orbitals, made orthogonal by Löwdin's method, and our own script averages over energy, so counts and shares are approximate.", "A shell's centre is the mean energy of the middle 80% of its filled states, over all its element's atoms, and its marks are the means around their 10% and 90% points. Its count includes its share of the bonds, so a formally empty shell has one too.", "Energies are from the valence-band top, and states are counted down to −12 eV, or −17 for Cs 5p, Ce 5d and Se 4p. A shell may have gaps between its marks, so its centre is a mean and needn't be a level. Weight in a distant band can pull a mark far out, and the centre too.", "The shares of the highest filled and the lowest empty state are means over any states that are degenerate with them. Those within 0.3 eV can differ, since a flatter band nearby can outweigh that state.", "The rest of the states lies in shells that aren't named, such as most elements' outer s, or in no orbital, as between the atoms. Most metals' empty p shells aren't projected on, so their neighbours' counts and shares take in part of that weight.", "The empty d shell of Cs isn't projected on, so the other atoms' shares take in part of that weight.", "The d shell of Ce is wide enough to take in part of the neighbours' states, so its weight in the filled states can be too high.", "These states are calculated without spin–orbit coupling, which would split Ce 4f, Cs 5p and Se 4p.", "The remaining notes are on the crystal's structure and ground state.", "r²SCAN leaves the 4f electron of trivalent Ce at the Fermi level, which can make an insulator a metal. A partly filled 4f shell has several states in r²SCAN, and a calculation can end in one that is up to 0.1 eV per atom above the lowest.", "r²SCAN+rVV10 puts Cu's and Ag's filled d levels too high, so such a compound's gap is typically 0.6 to 1.1 eV too narrow, and can close."], "caution": "The crystal's structure or ground state is in some doubt; see the notes after the results.", "values": {"filled_shells": {"Cs 5p": {"electrons_per_atom": 6.0, "centre_eV": -8.62, "lower_mark_eV": -8.9, "upper_mark_eV": -8.3}, "Ag 4d": {"electrons_per_atom": 9.8, "centre_eV": -3.7, "lower_mark_eV": -4.5, "upper_mark_eV": -1.7}, "Ce 5d": {"electrons_per_atom": 2.1, "centre_eV": null, "lower_mark_eV": null, "upper_mark_eV": -1.4}, "Ce 4f": {"electrons_per_atom": 1.1, "centre_eV": -1.03, "lower_mark_eV": -2.0, "upper_mark_eV": -0.4}, "Se 4p": {"electrons_per_atom": 4.8, "centre_eV": -2.13, "lower_mark_eV": -4.2, "upper_mark_eV": -0.7}}, "shares_within_0.3_eV_of_the_valence_band_top_percent": {"Se 4p": 64, "Ag 4d": 21, "Ce 4f": 9, "Ce 5d": 3, "the rest": 2}, "shares_within_0.3_eV_of_the_conduction_band_bottom_percent": {"Ce 4f": 97, "Se 4p": 2, "Ce 5d": 1, "the rest": 1}, "shares_of_the_highest_filled_state_percent": {"Se 4p": 60, "Ce 4f": 20, "Ag 4d": 18, "the rest": 1}, "shares_of_the_lowest_empty_state_percent": {"Ce 4f": 99, "Se 4p": 1}}, "structure": {"cell": {"a": 15.595, "b": 4.309, "c": 8.402, "beta": 108.58}, "sites": [["Cs", "4i", 0.1358, 0, 0.5674], ["Ag", "4i", 0.319, 0, 0.0174], ["Ce", "2a", 0, 0, 0], ["Se", "4i", 0.1903, 0, 0.1785], ["Se", "4i", 0.4871, 0, 0.2244]], "relaxed_in": "r²SCAN+rVV10", "starting_structure": "a calculated one from the Alexandria database"}, "ground_state": {"method": "r²SCAN+rVV10", "program": "our DFT code", "energy_above_hull_meV_per_atom": 0, "magnetic_order": "none"}, "notes_on_the_results": {"notes": ["Part of Ce 5d lies far down, among the s bands, which pull its lower mark down to −11.5 eV, and can pull its centre too, which comes out at −3.40 eV, so neither is given as a value.", "The highest energy at which Cs 5p holds most of the states is −8.27 eV, and the next band begins 3.50 eV above that.", "The remaining notes are on the crystal's structure and ground state.", "Its Ce comes out tetravalent, with no moment, which is doubtful in a compound without N, O, F or Cl: in our tests Ce was trivalent in all 30 such compounds that had a gap and a measured structure, though most of their formulas ask for that. So the real crystal, if it exists, may have moments on Ce, and then a narrower gap or none, whatever the method's usual error."]}, "run_times": {"this_property": ["Our DFT code, r²SCAN+rVV10 single point with density of states (9 atoms, 196 k-points, 1,372-point k-mesh for the density of states): 89 s on 16 vCPUs (Intel Xeon)."]}}